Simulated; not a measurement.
{"formula": "Cu2MgO4", "space_group": "I4_1/a", "property": "vacancy", "of": {"defect": "O vacancy", "charge": 0}, "method": {"name": "r²SCAN supercell, relaxed in a fixed cell", "program": "dft", "known_error": "In 25 pure metals the vacancy's energy was 0.3 eV from the measured one on average and up to 1.1 eV off, and O's in twelve oxides 0.8 eV and up to 1.9; no alloy or metallic compound was checked, and of magnetic compounds only two oxides, whose O vacancies were 0.3 and 0.9 eV too high."}, "notes": ["It is in a supercell of 112 atoms that repeats every 10.7 Å.", "Only the neutral defect was calculated, though in a crystal with a gap a charged one may cost less.", "The remaining notes are on the crystal's structure and ground state.", "In our tests on oxides and fluorides of Cu or Ag that is beyond divalent, the gap in r²SCAN was typically 45 to 65% narrower than HSE06's, which may itself be too wide."], "caution": "Some of these results are doubtful; see the notes after them.", "structure": {"origin_choice": 2, "cell": {"a": 5.368, "c": 9.313}, "sites": [["Cu", "8c", 0, 0, 0], ["Mg", "4b", 0, 0.25, 0.625], ["O", "16f", 0.1569, 0.0468, 0.8272]], "relaxed_in": "r²SCAN", "starting_structure": "a calculated one from the Alexandria database"}, "values": {"formation_energy_with_its_atom_put_in_its_element_eV": 1.82, "the_same_with_no_atom_moved_eV": 2.6, "element_as": "O₂ molecules", "change_of_net_moment_muB": 0.0}, "ground_state": {"method": "r²SCAN", "program": "dft", "energy_above_hull_meV_per_atom": 12, "magnetic_order": "none"}, "notes_on_the_results": {"notes": ["Relaxing moves the nearest atoms: 2 Cu by 0.03 Å inwards on average.", "Some of its spins oppose each other, with up to 0.4 μB on one atom. The crystal's gap in r²SCAN is 0.92 eV, and the vacancy leaves 2.0 electrons in it, about 0.4 eV above the valence band.", "A learned potential (PET-OMat) gave DFT its first guess, and found no other low minimum by pushing the atoms around this vacancy. From the undistorted crystal, DFT reached the same energy.", "The crystal lies above a mixture that has elemental O, so O's chemical potential in it may be above the element's, which would raise the energy by as much."]}, "run_times": {"this_property": ["The learned potential PET-OMat, relaxations of a supercell with a vacancy (111 atoms, 1 defect position): 49 s on 16 vCPUs (AMD EPYC).", "r²SCAN relaxation in a fixed cell, 5 runs (16 k-points): from 2.3 min (111 atoms, 5 steps) to 4.8 min (111 atoms, spin-polarised, 5 steps) on 16 vCPUs (Intel Xeon), summing to 17 min.", "r²SCAN single point, 6 runs (111 atoms, spin-polarised): from 3.4 min to 7.8 min (both of those: 16 k-points) on 16 vCPUs (Intel Xeon), summing to 36 min.", "r²SCAN single point (14 atoms, 128 k-points): 14 s on 4 vCPUs (Intel Xeon).", "Together these used 15 vCPU-hours.", "Its runs, timed or not, include those on the perfect crystal, but not any shared ones behind its element's energy."]}}